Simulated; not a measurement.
{"formula": "Y2SiO5", "space_group": "C2/c", "property": "band gap", "method": {"name": "HSE06, without phonons or spin–orbit coupling, but for the values that name the coupling", "program": "dft"}, "structure": {"cell": {"a": 14.434, "b": 6.736, "c": 10.424, "beta": 122.21}, "sites": [["Y", "8f", 0.0366, 0.2446, 0.4652], ["Y", "8f", 0.1415, 0.1237, 0.8351], ["Si", "8f", 0.1814, 0.4094, 0.3076], ["O", "8f", 0.0179, 0.0955, 0.8976], ["O", "8f", 0.0896, 0.4984, 0.1419], ["O", "8f", 0.1191, 0.2131, 0.3203], ["O", "8f", 0.2037, 0.1465, 0.6752], ["O", "8f", 0.2005, 0.4322, 0.9375]], "relaxed_in": "r²SCAN", "starting_structure": "a measured one from the Crystallography Open Database"}, "values": {"band_gap_eV": 6.51, "gap_type": "direct", "valence_top_at": "Γ", "conduction_bottom_at": "Γ", "least_direct_gap_eV": 6.51, "band_gap_with_spin_orbit_eV": 6.51}, "measured": ["Measured: optical gap 6.69 eV (8 K)."], "ground_state": {"method": "r²SCAN", "program": "dft", "energy_above_hull_meV_per_atom": 0, "band_gap_eV": 5.46, "magnetic_order": "none"}, "notes_on_the_results": {"notes": ["Spin–orbit coupling doesn't change the gap in r²SCAN on this structure, and so is taken not to change HSE06's."], "on_the_method": {"known_error": "In our tests on 19 crystals other than halides to which it gave over 6 eV, HSE06 missed the measured gap, mostly an edge of absorption, by 0.65 eV on average, and was usually too narrow."}}, "run_times": {"this_property": ["HSE06 single point with band energies (32 atoms, 16 k-points, bands at 1 k-point): 97 s on 16 vCPUs (AMD EPYC).", "r²SCAN+SOC single point with band energies (32 atoms, 30 k-points, with a search for the band edges): 17 min on 16 vCPUs (AMD EPYC).", "Together these used 4.9 vCPU-hours.", "Of these, the runs added for a study of the band edges with spin–orbit coupling used 4.4 vCPU-hours."]}}